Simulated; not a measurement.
{"formula": "In2SnTe", "space_group": "I-42d", "property": "surface energy and band edges", "of": {"face": "(1 0 1)", "terminations": ["half a plane of In, with Sn at 0.62 Å beneath it as cut", "half a plane of In, with Te at 0.86 Å beneath it as cut"]}, "method": {"name": "r²SCAN+rVV10 on a slab, with HSE06 for the band edges that are marked so", "program": "dft", "known_error": "In our tests on ten faces, ionisation energies were on average 0.4 eV off in HSE06 and 0.8 in r²SCAN, and up to 1.1 and 1.7 too low (MgO), and seven faces' affinities 0.3 and 0.4 eV off on average, and up to 0.9 and 1.2; the surface energy is untested."}, "notes": ["The cut leaves half of one plane on each side, and a face that ends in a whole plane can have very different values.", "The cut breaks 4.1 In–Sn (2.78 Å) and 4.1 In–Te (2.93 Å) bonds per nm², for the two new faces together.", "The slab's two sides differ, so its energy and stress are their means, and any pair of numbers is in the order of the terminations.", "The slab is bare and stoichiometric. A learned potential (PET-OMat) chose its cut and starting positions, from which r²SCAN+rVV10 relaxed it, with its middle held. A reconstruction may have been missed.", "The remaining notes are on the crystal's structure and ground state.", "With spin–orbit coupling a gap in r²SCAN+rVV10 is usually too narrow, so it needn't be nearer the real one than the gap without."], "caution": "Some of these results are doubtful; see the notes after them.", "values": {"mean_surface_energy_J_per_m2": 0.55, "ionisation_energy_eV": [4.42, 4.82], "electron_affinity_eV": [4.3, 4.7], "ionisation_energy_hse06_eV": [4.47, 4.93], "electron_affinity_hse06_eV": [4.13, 4.59], "mean_tensile_surface_stress_averaged_over_directions_N_per_m": 0.8, "outer_atoms_move_out_from_slab_middle_A": [{"In": -0.88}, {"In": -1.03}]}, "structure": {"cell": {"a": 6.566, "c": 13.315}, "sites": [["In", "8d", 0.2298, 0.25, 0.125], ["Sn", "4a", 0, 0, 0], ["Te", "4b", 0, 0, 0.5]], "relaxed_in": "r²SCAN+rVV10", "starting_structure": "a calculated one from the Alexandria database", "slab": {"atoms": 64, "thickness_A": 23.6, "surface_cell": {"a": 8.12, "b": 12.33, "gamma": 103.1}}}, "ground_state": {"method": "r²SCAN+rVV10", "program": "dft", "energy_above_hull_meV_per_atom": 21, "magnetic_order": "none"}, "notes_on_the_results": {"notes": ["Relaxing forms new Sn–Sn bonds of 3.09 Å.", "It moves In atoms by up to 1.8 Å, so the values are of a face that has rearranged, and may no longer end as it was cut.", "The values leave out spin–orbit coupling, which takes the crystal's gap from 0.12 to 0.00 eV, and can move both band edges. If it inverts the bands, the real face may have states that cross the gap.", "Another cut of this face gives 0.56 J/m².", "Another cut of this face, which the learned potential puts about as low or lower, wasn't calculated to the end or failed a check.", "The remaining notes are on the crystal's structure and ground state.", "In r²SCAN+rVV10, a gap as narrow as this crystal's is often half the real one, or less."]}, "run_times": {"this_property": ["The learned potential PET-OMat, first guess at the structure, which DFT may not use (8 atoms): 10 s on 4 vCPUs (AMD EPYC).", "The learned potential PET-OMat, screening and relaxations of candidate slabs, 3 runs (at most 128 atoms): from 51 s (1 face) to 3.9 min (13 faces) on 16 vCPUs, summing to 5.7 min.", "r²SCAN+rVV10 relaxation in a fixed cell (24 atoms, 9 k-points, cell with vacuum, 6 steps): 84 s on 4 vCPUs (Intel Xeon 6975P-C).", "r²SCAN+rVV10 relaxation in a fixed cell (40 atoms, 9 k-points, cell with vacuum, 6 steps): 5 s on one H100 GPU.", "r²SCAN+rVV10 single point, 5 runs: from 19 s (8 atoms, 128 k-points) to 6.2 min (48 atoms, 15 k-points, cell with vacuum) on 4 vCPUs, summing to 10 min.", "r²SCAN+rVV10 single point, 2 runs (cell with vacuum): 4 s (40 atoms, 16 k-points) and 7 s (48 atoms, 45 k-points) on one H100 GPU.", "r²SCAN+rVV10 single point (16 atoms, 450 k-points): 71 s on 16 vCPUs (AMD EPYC).", "r²SCAN+rVV10 single point with band energies (40 atoms, 16 k-points, bands at 20 k-points, cell with vacuum): 6 s on one H100 GPU.", "r²SCAN+rVV10 single point with band energies (8 atoms, 75 k-points, bands at 1 k-point): 11 s on 4 vCPUs (Intel Xeon Platinum 8259CL).", "HSE06 single point with band energies (8 atoms, 75 k-points, bands at 1 k-point): 26 s on 16 vCPUs (Intel Xeon).", "HSE06 single point with band energies, 2 runs (8 atoms, 75 k-points, bands at 3 k-points): 62 to 74 s each on 16 vCPUs (Intel Xeon).", "r²SCAN+rVV10 single point, 4 runs: from 33 s (16 atoms, 9 k-points, cell with vacuum) to 57 s (16 atoms, 60 k-points) on 4 vCPUs (Intel Xeon), summing to 2.9 min.", "r²SCAN+rVV10 single point, 15 runs: from 20 s (16 atoms, 72 k-points) to 9.6 min (64 atoms, 35 k-points, cell with vacuum) on 16 vCPUs, summing to 35 min.", "HSE06 single point, 4 runs (cell with vacuum): from 72 s (16 atoms, 9 k-points) to 16 min (48 atoms, 6 k-points) on 16 vCPUs (Intel Xeon), summing to 24 min.", "r²SCAN+rVV10 relaxation in a fixed cell, 6 runs (cell with vacuum): from 63 s (16 atoms, 16 k-points, 8 steps) to 4.4 min (48 atoms, 6 k-points, 12 steps) on 16 vCPUs, summing to 15 min.", "r²SCAN+rVV10 single point with band energies, 3 runs (cell with vacuum): from 96 s (24 atoms, 25 k-points, bands at 16 k-points) to 12 min (64 atoms, 12 k-points, bands at 17 k-points) on 16 vCPUs (Intel Xeon), summing to 21 min.", "Together these used 29 vCPU-hours and 23 s of an H100.", "These runs were for 6 cuts of its faces together."]}}